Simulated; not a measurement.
{"formula": "CuIrS2", "space_group": "P2_1/m", "property": "phonon spectrum", "method": {"name": "harmonic phonons by finite displacements in r²SCAN", "program": "Our DFT code for the forces and phonopy 4.13 for the interpolation, with our own scripts for the force constants and sums", "known_error": "In our tests of r²SCAN, 11 of 136 crystals with a measured structure had an imaginary mode, and in 7 crystals whose lowest mode was at 20i to 73i cm⁻¹, VASP's lay within 9 cm⁻¹ of it."}, "notes": ["The force constants are from frozen waves at 8 distinct wavevectors, on a superlattice that is at least 7 Å across.", "The LO–TO splitting is from Born charges and ε∞ found by perturbation theory in our DFT code with r²SCAN.", "The zone's boundary is listed only where a wave doubles the cell.", "The dispersion's lines are in the reciprocal axes of the conventional cell, and run from Γ up to the wave that doubles the primitive cell. A point with * is interpolated, which is least sure for the lowest branches, and can make a real mode imaginary. At ζ = 0 the longitudinal modes have their shift for that direction. On a superlattice under 10 Å across, a low mode with * can be off by half or more, as one was in our test of HfVGe.", "A negative frequency is an imaginary one.", "Wavevectors q are in the reciprocal axes of the conventional cell.", "The values leave out spin–orbit coupling.", "The remaining notes are on the crystal's structure and ground state.", "r²SCAN puts Cu's and Ag's filled d levels too high, so such a compound's gap is typically 0.6 to 1.1 eV too narrow, and can close."], "caution": "Some of these results are doubtful; see the notes after them.", "structure": {"cell": {"a": 6.198, "b": 3.582, "c": 6.909, "beta": 107.37}, "sites": [["Cu", "2e", 0.1994, 0.25, 0.0029], ["Ir", "2e", 0.7494, 0.25, 0.4919], ["S", "2e", 0.1353, 0.25, 0.6799], ["S", "2e", 0.3504, 0.25, 0.3259]], "relaxed_in": "r²SCAN", "starting_structure": "a calculated one from the Alexandria database"}, "values": {"has_imaginary_modes": true, "most_imaginary_frequency_cm-1": -16, "most_imaginary_at": "q = (1/2, 1/2, 1/2)", "highest_frequency_cm-1": 462, "optical_frequencies_at_gamma_cm-1": [35, 76, 91, 94, 141, 143, 193, 200, 206, 302, 317, 318, 338, 350, 353, 357, 357, 406, 425, 436, 443], "frequencies_at_zone_boundary_cm-1": {"q = (1/2, 1/2, 1/2)": [-16, -16, 78, 78, 141, 141, 143, 143, 192, 192, 201, 201, 302, 302, 337, 337, 348, 348, 355, 355, 408, 408, 436, 436], "q = (0, 0, 1/2)": [22, 23, 62, 82, 86, 89, 112, 138, 141, 177, 197, 204, 313, 322, 325, 326, 339, 345, 345, 369, 387, 402, 432, 462], "q = (0, 1/2, 1/2)": [24, 24, 78, 78, 140, 140, 156, 156, 176, 176, 193, 193, 294, 294, 339, 339, 344, 344, 367, 367, 395, 395, 439, 439], "q = (0, 1/2, 0)": [50, 50, 75, 75, 119, 119, 154, 154, 186, 186, 189, 189, 297, 297, 334, 334, 338, 338, 364, 364, 415, 415, 426, 426], "q = (1/2, 1/2, 0)": [50, 50, 83, 83, 138, 138, 141, 141, 176, 176, 203, 203, 311, 311, 321, 321, 338, 338, 370, 370, 402, 402, 433, 433], "q = (1/2, 0, 0)": [56, 56, 65, 67, 88, 96, 103, 107, 137, 144, 199, 202, 308, 316, 323, 323, 342, 346, 352, 352, 416, 420, 446, 446], "q = (1/2, 0, 1/2)": [62, 63, 79, 84, 90, 96, 115, 116, 133, 136, 194, 199, 317, 318, 323, 328, 333, 338, 350, 352, 401, 408, 453, 456]}, "dispersion_cm-1": {"(ζ, 0, 0)": {"ζ = 0": [0, 0, 0, 35, 76, 91, 94, 141, 143, 193, 200, 206, 302, 317, 318, 338, 351, 353, 357, 358, 406, 425, 436, 443], "ζ = 1/8*": [13, 18, 32, 40, 76, 91, 94, 137, 139, 194, 196, 205, 304, 317, 318, 333, 352, 352, 355, 357, 407, 425, 437, 444], "ζ = 1/4*": [29, 36, 46, 65, 75, 95, 95, 126, 130, 184, 196, 204, 309, 314, 321, 325, 350, 351, 353, 354, 410, 423, 441, 446], "ζ = 3/8*": [46, 53, 54, 73, 82, 98, 109, 113, 117, 166, 198, 203, 310, 316, 318, 324, 345, 348, 352, 352, 414, 421, 444, 447], "ζ = 1/2": [56, 56, 65, 67, 88, 96, 103, 107, 137, 144, 199, 202, 308, 316, 323, 323, 342, 346, 352, 352, 416, 420, 446, 446]}, "(0, ζ, 0)": {"ζ = 0": [0, 0, 0, 35, 76, 91, 94, 141, 143, 193, 200, 206, 302, 317, 318, 338, 351, 353, 357, 358, 406, 425, 436, 443], "ζ = 1/8*": [21, 38, 45, 59, 74, 92, 98, 144, 152, 190, 197, 204, 302, 314, 319, 335, 350, 353, 360, 361, 403, 425, 434, 439], "ζ = 1/4*": [43, 46, 67, 75, 80, 102, 134, 149, 172, 181, 189, 200, 303, 307, 322, 330, 348, 351, 364, 365, 399, 425, 430, 432], "ζ = 3/8*": [50, 52, 71, 74, 95, 129, 141, 170, 174, 180, 188, 194, 299, 300, 328, 330, 341, 348, 362, 366, 406, 422, 425, 429], "ζ = 1/2": [50, 50, 75, 75, 119, 119, 154, 154, 186, 186, 189, 189, 297, 297, 334, 334, 338, 338, 364, 364, 415, 415, 426, 426]}, "(0, 0, ζ)": {"ζ = 0": [0, 0, 0, 35, 76, 91, 94, 141, 143, 193, 200, 207, 302, 317, 318, 338, 351, 353, 357, 357, 406, 425, 436, 443], "ζ = 1/8*": [8, 9, 35, 44, 77, 90, 93, 140, 142, 191, 200, 206, 303, 318, 319, 335, 351, 352, 356, 357, 406, 417, 435, 449], "ζ = 1/4*": [16, 16, 49, 76, 79, 88, 91, 139, 142, 186, 200, 205, 306, 321, 321, 329, 347, 350, 352, 361, 402, 407, 434, 456], "ζ = 3/8*": [21, 21, 58, 81, 87, 90, 102, 138, 141, 180, 198, 204, 311, 323, 324, 326, 342, 347, 348, 367, 391, 404, 433, 461], "ζ = 1/2": [22, 23, 62, 82, 86, 89, 112, 138, 141, 177, 197, 204, 313, 322, 325, 326, 339, 345, 345, 369, 387, 402, 432, 462]}}, "density_of_states": {"bin_width_cm-1": 25, "percent_of_modes": [1, 4, 7, 9, 5, 8, 3, 11, 1, 0, 0, 1, 11, 14, 8, 2, 6, 7, 1], "percent_imaginary": "<0.1"}, "mean_frequency_cm-1": null, "zero_point_energy_meV_per_atom": null, "vibrational_entropy_J_per_K_mol_atoms": null, "isochoric_heat_capacity_J_per_K_mol_atoms": null}, "ground_state": {"method": "r²SCAN", "program": "our DFT code", "energy_above_hull_meV_per_atom": 51, "magnetic_order": "none"}, "notes_on_the_results": {"notes": ["There are imaginary modes at 1 of the 8 wavevectors that were calculated. The lowest calculated mode is 16i cm⁻¹ at q = (1/2, 1/2, 1/2). It has 90% of its kinetic energy on Cu. Cu moves furthest. So the crystal would probably distort at 0 K, unless zero-point motion prevents it. Heat can make such a structure stable, which harmonic phonons can't show.", "The optical frequencies at Γ are without the shift of the longitudinal modes, which takes none above the highest.", "The sums over the modes don't count as values, since they need every mode to be real. With every imaginary mode taken as a real one of the same size, the sums over the zone give a mean frequency of 243 cm⁻¹, a zero-point energy of 45.2 meV per atom, and at 298 K an entropy of 28.0 and a heat capacity of 21.7 J/(K·mol of atoms). The lowest gap in the spectrum runs from 207 to 294 cm⁻¹."]}, "run_times": {"this_property": ["Our DFT code, r²SCAN single point, 17 runs (8 atoms, 192 k-points): 22 to 37 s each on 4 vCPUs (Intel Xeon), summing to 9.7 min.", "Our DFT code, r²SCAN single point, 48 runs (16 atoms, 96 k-points): 8 to 39 s each on 16 vCPUs, summing to 17 min.", "Our DFT code, r²SCAN DFPT permittivity and Born charges with their ground state (8 atoms, 160 k-points, further k-points of its own for the field's response): 71 s on 16 vCPUs (Intel Xeon).", "phonopy, phonon spectrum and thermal properties from given force constants (8 atoms): 3 s on 4 vCPUs (AMD EPYC).", "phonopy, phonon density of states from given force constants (8 atoms): 2 s on 4 vCPUs (AMD EPYC).", "phonopy, phonon dispersion from given force constants (8 atoms): 2 s on 4 vCPUs (AMD EPYC).", "Together these used 5.6 vCPU-hours."]}}